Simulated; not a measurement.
{"formula": "C20H14CdN16S2", "space_group": "P-1", "property": "relaxed structure and formation energy", "method": {"name": "r²SCAN+rVV10", "program": "dft", "known_error": "On molecular and organic crystals with hydrogen in our tests, none with a Hubbard U, it put 14 formation energies 0.1 eV per atom below their measured enthalpies, and made volumes 5% too small, on average. Its competing phases and elements may have used one too. Put on one zero, their energies agreed within 0.13 meV per atom in nine of ten, but about one magnetic run in fifty ended in another state."}, "notes": ["The hull is built from a list of measured and predicted phases of these elements, in the same method. Most of those were relaxed by a learned potential and then loosely by DFT, which in a few left the potential's cell as it was.", "The formation energy leaves out zero-point energy, which matters with so much hydrogen.", "An organic compound can lie far above the hull and still keep, since its bonds change only over high barriers.", "The groups are judged by their atoms' distances, and leave out bonds to metals.", "A label such as C1 counts that element's sites, in the structure's order.", "The formation energy is relative to hcp Cd, graphite, N₂ molecules, H₂ molecules and orthorhombic S₈.", "Our list of phases has no other structure of this formula, so none was compared.", "The gap in r²SCAN+rVV10 is typically 20 to 30% too narrow, by our tests."], "structure": {"cell": {"a": 7.486, "b": 8.947, "c": 9.876, "alpha": 70.99, "beta": 89.02, "gamma": 66.62}, "sites": [["Cd", "1a", 0, 0, 0], ["C", "2i", 0.0534, 0.6865, 0.8547], ["C", "2i", 0.1886, 0.5929, 0.4319], ["C", "2i", 0.2499, 0.924, 0.5627], ["C", "2i", 0.2804, 1.0099, 0.4255], ["C", "2i", 0.3179, 0.6143, 0.2319], ["C", "2i", 0.3438, 0.0888, 0.8211], ["C", "2i", 0.3735, 0.7511, 0.6357], ["C", "2i", 0.4208, 0.1637, 0.1454], ["C", "2i", 0.4363, 0.9151, 0.3668], ["C", "2i", 0.4768, 0.3285, 0.4354], ["N", "2i", 0.0412, 0.8066, 0.8849], ["N", "2i", 0.0834, 0.7475, 0.3402], ["N", "2i", 0.1654, 0.7603, 0.2134], ["N", "2i", 0.3155, 0.9762, 0.9318], ["N", "2i", 0.3395, 0.5033, 0.3694], ["N", "2i", 0.4456, 0.2508, 0.5669], ["N", "2i", 0.4653, 0.8145, 0.9534], ["N", "2i", 0.5089, 0.0076, 0.7671], ["H", "2i", 0.1319, 0.9934, 0.6141], ["H", "2i", 0.1655, 0.5414, 0.5426], ["H", "2i", 0.1881, 0.1458, 0.369], ["H", "2i", 0.2538, 0.2257, 0.7764], ["H", "2i", 0.2898, 0.2656, 0.1577], ["H", "2i", 0.3529, 0.6835, 0.7431], ["H", "2i", 0.4126, 0.5891, 0.1508], ["S", "2i", 0.0597, 0.5281, 0.8058]], "relaxed_in": "r²SCAN+rVV10", "before_relaxation": {"source": "a measured one from the Crystallography Open Database", "space_group": "P-1", "cell": {"a": 7.954, "b": 8.984, "c": 9.863, "alpha": 71.19, "beta": 86.8, "gamma": 64.86}, "sites": [["Cd", "1a", 0, 0, 0], ["C", "2i", 0.0469, 0.6907, 0.8536], ["C", "2i", 0.1859, 0.6012, 0.428], ["C", "2i", 0.2582, 0.9132, 0.5605], ["C", "2i", 0.2937, 0.9982, 0.4256], ["C", "2i", 0.31, 0.6184, 0.2285], ["C", "2i", 0.3213, 0.0911, 0.8091], ["C", "2i", 0.3795, 0.7426, 0.6346], ["C", "2i", 0.4315, 0.1491, 0.143], ["C", "2i", 0.4515, 0.9056, 0.3706], ["C", "2i", 0.4682, 0.3346, 0.4322], ["N", "2i", 0.0384, 0.8033, 0.8888], ["N", "2i", 0.083, 0.7533, 0.3384], ["N", "2i", 0.1627, 0.7636, 0.2099], ["N", "2i", 0.2964, 0.9816, 0.9214], ["N", "2i", 0.3316, 0.5099, 0.3656], ["N", "2i", 0.4302, 0.259, 0.5618], ["N", "2i", 0.4565, 0.8252, 0.9528], ["N", "2i", 0.4903, 0.0177, 0.7623], ["H", "2i", 0.1525, 0.971, 0.6013], ["H", "2i", 0.1629, 0.5598, 0.523], ["H", "2i", 0.2142, 0.1131, 0.3745], ["H", "2i", 0.2341, 0.2057, 0.766], ["H", "2i", 0.3135, 0.2331, 0.1469], ["H", "2i", 0.3587, 0.6833, 0.7255], ["H", "2i", 0.3894, 0.5923, 0.1582], ["S", "2i", 0.0493, 0.5372, 0.7979]]}}, "values": {"formation_energy_eV_per_atom": 0.077, "energy_above_hull_meV_per_atom": 261, "cohesive_energy_eV_per_atom": 5.04, "band_gap_eV": 2.84, "gap_is_direct": false, "least_direct_gap_eV": 2.87, "density_g_per_cm3": 1.91, "volume_Å3_per_atom": 10.74, "magnetic_order": "none", "covalent_groups_of_non_metals_per_formula_unit": {"CNS": 2, "C9H7N7": 2}, "dimensions_of_bonding": 1, "is_polar": false, "nearest_neighbours_Å": {"C–H": 1.07, "C–N": 1.18, "C–S": 1.62, "Cd–N": 2.29}, "neighbours": {"Cd": "6 N (2 at 2.29, 2 at 2.37 and 2 at 2.39 Å) [CdN₆ octahedron, angles 83 to 97°]", "C1": "1 N at 1.18 Å and 1 S at 1.62 Å (N–C–S 177°)", "C2, C5, C6 and C8": "1 H at 1.07 to 1.08 Å and 2 N at 1.30 to 1.37 Å (N–C–N 109 to 110°)", "C3, C4 and C7": "1 H at 1.08 to 1.09 Å and 2 C at 1.39 Å (C–C–C 117 to 120°)", "C9 and C10": "2 N at 1.32 to 1.42 Å and 1 C at 1.39 Å", "N1": "1 C at 1.18 Å and 1 Cd at 2.29 Å (C–N–Cd 165°)", "N2 and N7": "1 C at 1.30 Å and 1 N at 1.38 Å (C–N–N 107°)", "N3 and N4": "1 C at 1.30 to 1.31 Å, 1 N at 1.38 Å (C–N–N 108 to 109°) and 1 Cd at 2.37 to 2.39 Å", "N5 and N8": "3 C at 1.36 to 1.42 Å", "N6": "2 C at 1.32 and 1.33 Å (118° apart)", "H1, H2, H3, H4, H5, H6 and H7": "1 C at 1.07 to 1.09 Å", "S": "1 C at 1.62 Å"}, "lowest_mixture_of_other_formulas": [{"formula": "C3H6N6", "space_group": "P2_1/c", "share_of_atoms": 0.585, "formation_energy_eV_per_atom": -0.23}, {"formula": "C", "share_of_atoms": 0.26}, {"formula": "N2", "space_group": "P4_2/mnm", "share_of_atoms": 0.06, "formation_energy_eV_per_atom": -0.047, "structure_is_from": "the Materials Project"}, {"formula": "(NH4)2S5", "space_group": "P2_1/c", "share_of_atoms": 0.057, "formation_energy_eV_per_atom": -0.3, "structure_is_from": "the Materials Project"}, {"formula": "CdS", "space_group": "P6_3mc", "share_of_atoms": 0.038, "formation_energy_eV_per_atom": -0.786, "structure_is_from": "the Materials Project"}], "energy_above_that_mixture_meV_per_atom": 261}, "measured": ["Measured at an unlisted temperature: a = 7.954 Å, b = 8.984 Å, c = 9.863 Å, α = 71.19°, β = 86.80° and γ = 64.86° (Liu et al., Crystal Growth & Design, 2007; COD 4504283). The relaxed volume is 5.3% smaller. In the measured cell, the relaxed fractional coordinates put every atom but H within 0.21 Å of its measured place, and every H within 0.33 Å. A measured place of H is often rough, above all where it was found with X-rays, which hardly see H and put it too near the atom that it is bonded to. One C atom's nearest N in the measured crystal lies at 1.15 Å, and in the relaxed one those two lie 1.18 Å apart. Either the calculation or the measurement may be at fault, since published coordinates are often much less sure than the cell."], "notes_on_the_results": {"notes": ["DFT reaches this structure both by itself and after a learned potential has taken the relaxation's first steps. No distortion of lower symmetry was looked for, except any that an order of spins or orbitals brings, so the crystal may be unstable against one.", "Its volume ends 5% smaller than in the measured structure from which it began. The calculation leaves out thermal and zero-point expansion.", "The strongest bonds, judged by their lengths, form chains, and the shortest contact between those is N–H at 2.42 Å. Between atoms other than H it is C–C at 3.12 Å.", "No moments survive from a start with parallel spins.", "The band gap is indirect, from the zone-boundary point k = (0, 0.5, 0.5) to a point near k = (−0.2, 0.16, 0.13). The least direct gap lies at a point near k = (−0.15, 0.25, 0.19). Here k is in the reciprocal axes of the conventional cell."]}, "run_times": {"relaxation_and_ground_state": ["The learned potential PET-MAD, first guess at the structure, which DFT may not use (53 atoms): 43 s on 4 vCPUs (AMD EPYC).", "r²SCAN+rVV10 single point, 2 runs (53 atoms, 18 k-points, spin-polarised): 14 to 16 s each on 16 vCPUs (AMD EPYC).", "r²SCAN+rVV10 relaxation, 5 runs (53 atoms): from 12 s (18 k-points, 2 steps) to 35 s (18 k-points, 15 steps) on 16 vCPUs (AMD EPYC), summing to 2.1 min.", "r²SCAN+rVV10 single point with band energies, 2 runs (53 atoms, 18 k-points): 17 s (bands at 46 k-points) and 27 s (bands at 108 k-points) on 16 vCPUs (AMD EPYC).", "Together these used 57 vCPU-minutes."]}}